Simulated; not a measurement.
{"property": "migration barrier of a dopant or an impurity", "host": "TiC", "host_structure": "rock-salt", "guest": "He", "defect": "interstitial He", "definition": "The highest point of the lowest path that was found on which the guest can travel without end in at least one direction, counted from the defect's lowest form (a form is a relaxed local minimum). As for diffusion in equilibrium, the path needn't pass through that form, though a guest that starts there has to get out of it first. The guest may take a host atom's site while that atom stays beside it (within 3.3 Å for the lowest form, unless the path has a lower one, and about 4.7 Å on the way). It leaves out the energy to form the defect, and any trapping at others.", "method": "Plane-wave PAW DFT in our DFT code, on the host's r²SCAN lattice, with the supercell fixed and all atoms free. Forms were relaxed from many starts and joined by climbing-image elastic bands, in r²SCAN at 420 eV, in 128 sites with 2×2×2 k-points. In all it took 9 relaxations and 15 bands in r²SCAN. r²SCAN's barrier is from single points on the deciding structures, at 520 eV with 4×4×4 k-points. It has no spin polarisation. There is no zero-point, thermal, spin–orbit or added dispersion term.", "known_errors": "r²SCAN missed 13 measured barriers of H, C, N and O in elemental metals by 0.18 eV on average (at worst 0.60 too high). No compound was checked. The search can miss a lower form or path. A second one, with other random starts and twice the effort, moved 3 of 97 barriers by over 0.1 eV. VASP, on the same structures, came within 0.02 eV of 18 r²SCAN barriers of closed-shell defects in hosts with a gap, on average, and 0.11 at worst.", "migration_barrier_eV": {"r2SCAN": 0.44}, "r2SCAN_barrier_is_for_travel": "in all three dimensions", "directions": {"about": "These are r²SCAN's as relaxed, and those by extent count from form A. Directions and planes are in the conventional cell, and stand for their equivalents, which together may span more dimensions than one path does. All but the lowest had a lighter search, and so are upper bounds.", "r2SCAN_barriers_by_extent_of_travel_eV": {"in all three dimensions": 0.38}}, "path": {"about": "Structures and energies here are r²SCAN's as relaxed, before the final single points, and energies count from form A. A letter stands for all of a form's copies by symmetry, and a hop may be taken either way. Up to five of the lowest forms are listed, with those on the path. Other atoms than those named may lie well off their sites.", "forms": {"A": {"r2SCAN_energy_eV": 0.0, "is": "He between the sites. Nearest to the guest are 1 Ti at 1.69 Å, 3 C at 1.94 Å and 3 Ti at 2.06 to 2.07 Å."}}, "hops": [{"hop": 1, "between": ["A", "A"], "largest_moves": "He by 2.5 Å", "r2SCAN_energies_along_it_eV": [0.0, 0.01, 0.14, 0.38, 0.16, 0.0, 0.0], "is_the_highest": true}, {"hop": 2, "between": ["A", "A"], "largest_moves": "He by 0.4 Å", "r2SCAN_energies_along_it_eV": [0.0, 0.01, 0.01, 0.01, 0.0]}], "a_sequence_of_hops_that_repeats": [1, 2], "at_the_highest_saddle": "Nearest to the guest are 2 Ti at 1.71 Å and 2 C at 1.79 Å."}, "r2SCAN_as_relaxed_by_sites_in_the_supercell_eV": {"128": 0.38}, "structures": {"about": "The cells are the host's r²SCAN ones. The atoms are those within 4.5 Å of the guest, in Å from it, as r²SCAN relaxed them. The saddle needn't lie beside the lowest form.", "space_group": "Fm-3m (225)", "conventional_cell_ang": [[4.328, 0.0, 0.0], [0.0, 4.328, 0.0], [0.0, 0.0, 4.328]], "supercell_ang": [[0.0, 8.655, 8.655], [8.655, 0.0, 8.655], [8.655, 8.655, 0.0]], "lowest_form": ["He 0.00 0.00 0.00", "Ti -0.98 0.97 -0.97", "C 1.33 1.00 -1.00", "C -1.01 -1.33 -1.00", "C -1.01 1.00 1.33", "Ti 1.28 -1.29 -0.97", "Ti 1.28 0.97 1.29", "Ti -0.98 -1.29 1.29", "C 1.23 -1.24 1.24", "C -0.95 0.94 -3.10", "C -0.95 3.10 -0.94", "C -3.10 0.94 -0.94", "Ti 1.24 0.94 -3.09", "Ti 1.24 3.09 -0.93", "Ti -0.94 -1.24 -3.09", "Ti -0.94 3.09 1.25", "Ti -3.09 -1.24 -0.93", "Ti -3.09 0.94 1.25", "C 1.24 -1.24 -3.10", "C 1.24 3.10 1.24", "C -3.10 -1.24 1.24", "Ti 3.40 0.94 -0.94", "Ti -0.95 -3.41 -0.94", "Ti -0.95 0.94 3.41", "C 3.40 -1.24 -0.93", "C 3.40 0.94 1.25", "C 1.24 -3.40 -0.93", "C 1.24 0.94 3.40", "C -0.94 -3.40 1.25", "C -0.94 -1.24 3.40", "Ti 3.40 -1.24 1.24", "Ti 1.23 -3.40 1.24", "Ti 1.23 -1.24 3.40", "Ti -0.94 3.10 -3.10", "Ti -3.10 0.93 -3.10", "Ti -3.11 3.10 -0.93"], "highest_saddle": ["He 0.00 0.00 0.00", "Ti 0.00 -1.21 -1.21", "Ti 0.00 1.21 1.21", "C 0.00 -1.26 1.27", "C 0.00 1.27 -1.27", "C -2.13 -1.08 -1.08", "C 2.13 1.08 1.08", "C 2.13 -1.08 -1.08", "C -2.13 1.08 1.08", "Ti -2.16 -1.11 1.10", "Ti 2.16 -1.10 1.11", "Ti 2.16 1.11 -1.10", "Ti -2.16 1.10 -1.11", "Ti 0.00 -3.27 1.10", "Ti 0.00 -1.10 3.27", "Ti 0.00 1.10 -3.27", "Ti 0.00 3.27 -1.10", "C 0.00 -3.27 -1.11", "C 0.00 -1.11 -3.27", "C 0.00 1.11 3.27", "C 0.00 3.27 1.11", "C -2.17 -3.26 1.08", "C 2.17 -1.08 3.26", "C 2.17 -3.26 1.09", "C -2.17 -1.09 3.26", "C -2.17 1.08 -3.26", "C 2.17 3.26 -1.08", "C 2.17 1.09 -3.26", "C -2.17 3.26 -1.09", "Ti 2.17 -3.26 -1.09", "Ti -2.17 -3.26 -1.09", "Ti 2.17 -1.09 -3.26", "Ti -2.17 1.09 3.26", "Ti -2.17 -1.09 -3.26", "Ti 2.17 1.09 3.26", "Ti -2.17 3.26 1.09", "Ti 2.17 3.26 1.09"]}, "warnings_in_any_run_including_those_set_aside": {"cutoff_below_recommended": "The cutoff of 520 eV is below the recommended 700 eV.", "neb_end_point": "The last end point is at least 0.005 eV higher than another geometry on the same side of the energy maximum, so the barrier from this end point is underestimated."}, "run_times": ["a stretch of the search, which is many r²SCAN relaxations and elastic bands, in our DFT code, 2 runs (129 atoms): 1,061 to 6,244 s each on 16 vCPUs (AMD EPYC).", "r²SCAN single point, at the higher cutoff and on the finer mesh, in our DFT code, 2 runs (129 atoms): 325 to 396 s each on 16 vCPUs (AMD EPYC)."]}